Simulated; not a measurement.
{"formula": "Ac3CmZr4O14", "space_group": "R-3m", "property": "band gap", "method": {"name": "HSE06, without phonons or spin–orbit coupling, but for the values that name the coupling", "program": "dft", "known_error": "We have no test on such magnets, and in our tests on four magnetic dioxides of actinides HSE06 missed the measured gap by 0.3 eV on average."}, "notes": ["The least direct gap is taken within one spin.", "HSE06's band edges were sought on its k-mesh, at points where the ground state's bands lie at or near their edges, and where its own levels pointed to a narrower gap. So a place that symmetry doesn't fix is usually taken from those bands, and is only rough.", "That is with the moments along c, and is only an estimate, since a magnet's band edges may be other states in the two methods.", "Coordinates of k are in the reciprocal axes of the conventional cell.", "The remaining notes are on the crystal's structure and ground state.", "Nearly all the compounds of Cm from which the hull is built are copies of like elements' compounds, so a missing competing phase is likelier than usual.", "r²SCAN can choose the wrong magnetic order, or give one to a crystal that really has none."], "caution": "The crystal's structure or ground state is in some doubt; see the notes after the results.", "values": {"band_gap_eV": 4.95, "gap_type": "indirect", "valence_top_at": "near k = (0.38, 0.25, 0.5)", "conduction_bottom_at": "Γ", "least_direct_gap_eV": 5.09, "least_direct_gap_at": "Γ", "band_gap_with_spin_orbit_eV": 4.65}, "structure": {"cell": {"a": 7.728, "c": 18.924}, "sites": [["Ac", "9d", 0.5, 0, 0.5], ["Cm", "3a", 0, 0, 0], ["Zr", "3b", 0, 0, 0.5], ["Zr", "9e", 0.5, 0, 0], ["O", "6c", 0, 0, 0.1191], ["O", "18h", 0.1358, 0.8642, 0.4429], ["O", "18h", 0.1371, 0.8629, 0.6921]], "relaxed_in": "r²SCAN", "starting_structure": "a guess, made by putting other elements into another crystal's structure, with its cell estimated from like compounds, by learned potentials and a fit to DFT's volumes"}, "ground_state": {"method": "r²SCAN", "program": "dft", "energy_above_hull_meV_per_atom": 2, "band_gap_eV": 3.71, "band_gap_with_spin_orbit_eV": 3.41, "magnetic_order": "ferromagnetic", "kind_of_order_is_decided_in_this_method": false}, "notes_on_the_results": {"notes": ["Both edges belong to the majority spin.", "The gap with spin–orbit coupling is HSE06's, less the 0.30 eV that the coupling takes from the gap in r²SCAN on this structure.", "The remaining notes are on the crystal's structure and ground state.", "The magnetic order is undecided, since the lowest states are too close to rank with confidence. The spins lie 7.7 Å or more apart and hardly couple, so they would be paramagnetic at all but the lowest temperatures.", "The gap depends on the order: in r²SCAN and on the same k-points, another state, with opposed spins and no net moment, has a gap that is 0.06 eV wider."]}, "run_times": {"this_property": ["HSE06 single point with band energies (22 atoms, 16 k-points, bands at 3 k-points, spin-polarised): 6.0 min on 32 vCPUs (Intel Xeon)."]}}